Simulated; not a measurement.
{"material": "amorphous SiO₂/largely crystalline HfO₂ with an oxide layer of 50% Cs and 50% Gd", "family": "dipole layers between amorphous silica and largely crystalline hafnia", "design": {"dopant": "Gd", "codopant": "Cs", "share": 50}, "added_cations_1e14_per_cm2": {"Cs": 3.63, "Gd": 3.63}, "method": "Learned potentials made this structure. NEP89 quenched the two films, and PET-MAD relaxed them, and then, with every mass set to 25 u, melted the middle of the stack at 5000 K, held it at 3200 K for 4.5 ps, cooled it to 1400 K in 9 ps and then to 100 K, and relaxed it. r²SCAN in VASP at 420 eV (PAW, Γ point, dipole correction) then relaxed it for up to 12 steps, towards 0.12 eV/Å. Atoms tagged 0 stayed where the potentials put them, and those tagged 2 moved as one body. A threshold shift is the vacuum step of a blank, which is the same stack with a layer of HfO₂, less this stack's. The learned potential is poor for open 4f shells, so it melted Y in place of Gd, and only the DFT relaxation tells the two apart. There Gd is trivalent, with its 4f electrons held in the core, so their levels are left out of the gap. Our DFT code has no PAW file of Eu, Gd or Yb with 4f in the core, so VASP calculated these cells. The undoped ones are our DFT code's.", "check_against_measurements": "This method missed its check: for six elements, differences between mean shifts were 0.32 V off, where 0.25 was allowed and predicting no change gives 0.44. That supports a large change's direction, and not its size. The other quantities are unchecked. No measured shift was compared for Cs. Measured with Gd alone, in other stacks: about −0.35 V from a cap of unknown dose, though +0.11 V without the gate's silicon overlayer (Caraveo-Frescas et al., Applied Physics Letters, 2012).", "limits": "There is no silicon channel, gate metal or fixed charge, and the layer was put at the interface by hand. The potentials have no explicit long-range electrostatics. PET-MAD's energies favour large dipoles more than r²SCAN's do, so it probably exaggerates differences between layers. The slab's free faces can set its gap. The melt's height is fixed by an assumed volume for each oxide, which the added thickness mostly repeats.", "note": "This is one small glass. Its step scatters from glass to glass by 0.6 to 1.2 V, depending on the layer, so only the mean of many is a prediction. A state's shares are of its weight inside VASP's PAW spheres, and another division would give other shares.", "zero_of_the_shifts": "The blank only adds HfO₂ to HfO₂, which should shift nothing, yet its vacuum step lies 0.26 ± 0.05 V from that of the stack with no layer, for an unknown cause. So the zero of these shifts is unsure by about that much, and those from the blank were mostly more negative than the measured ones.", "threshold_shift_of_all_cells_V": {"mean": -1.103, "standard_error": 0.09, "cells": 126, "mean_from_the_stack_with_no_layer": -0.842}, "r2SCAN": {"vacuum_step_hafnia_less_silica_eV": -0.792, "slab_gap_eV": 4.013, "highest_filled_state_shares": {"Si": 0.0, "O": 0.88, "Hf": 0.03, "Gd": 0.09, "Cs": 0.0}, "lowest_empty_state_shares": {"Si": 0.0, "O": 0.15, "Hf": 0.85, "Gd": 0.0, "Cs": 0.0}, "threshold_shift_V": -0.6, "largest_force_left_eV_per_angstrom": 0.078, "dopants": {"Cs": {"effective_coordination_number": 5.15, "oxygen_bond_angstrom": 3.093, "share_of_its_oxygens_on_Si": 0.53, "share_of_its_oxygens_on_Hf": 0.41}, "Gd": {"effective_coordination_number": 4.62, "oxygen_bond_angstrom": 2.26, "share_of_its_oxygens_on_Si": 0.28, "share_of_its_oxygens_on_Hf": 0.61}}, "Si_O_Si_bridges": 46, "oxygens_on_one_Si": 4, "O_O_bonds": 0}, "structure_from_the_learned_potentials": {"cell_angstrom": [10.5, 10.5, 30.0], "elements": "Si O O O O O O O O O Si Si O Si O O O O O Si O O Si Si Si O O Si O O O O O Si Si Si Si O O O Si O Si O O Si O Si O O O O O O O Si Si O O Si O Si Si O O Si O O O O O Si Hf Hf O Hf Hf O O O Hf O Hf O O O O O O O O O O O Hf Hf O O O O O O O O O O O Hf O O O Hf O Hf Hf O Hf O O Hf O Hf Hf O O Hf O O Hf O O Hf Hf O Hf O O O Hf O Hf O O Hf Gd Cs O Gd O O O O O Cs O Gd Cs Cs Gd O", "tags": "0100100000001111101000011001101000111101010101101010101100100110000111101112121222122222222111221122211212211212121112121222111221112121111212211111111111111111", "positions_angstrom": [[1.001, 0.464, 6.301], [0.796, 9.147, 10.053], [0.733, 9.462, 5.675], [10.414, 1.648, 5.96], [2.831, 8.421, 11.592], [9.079, 9.995, 8.639], [3.467, 5.588, 7.514], [7.79, 6.24, 5.313], [2.524, 7.428, 5.688], [0.857, 7.606, 7.626], [3.625, 1.691, 6.765], [9.263, 5.832, 5.896], [7.637, 3.994, 12.509], [4.195, 9.292, 11.694], [9.82, 2.572, 12.377], [5.367, 4.262, 11.322], [7.08, 6.393, 11.736], [1.061, 4.887, 7.863], [1.22, 10.303, 12.544], [0.24, 6.236, 8.256], [2.949, 3.075, 7.252], [9.174, 3.035, 7.993], [0.988, 7.881, 6.024], [6.894, 4.825, 11.31], [1.996, 3.981, 10.912], [4.939, 6.402, 5.365], [7.831, 2.153, 5.935], [9.93, 2.344, 10.769], [0.043, 6.319, 9.869], [4.55, 7.909, 7.446], [2.894, 2.94, 11.774], [6.599, 3.22, 7.993], [0.977, 0.293, 7.907], [2.572, 4.368, 8.126], [9.202, 3.966, 13.018], [0.098, 10.303, 9.177], [0.343, 6.212, 11.468], [7.459, 8.9, 10.488], [10.41, 6.859, 5.304], [5.439, 8.295, 12.108], [3.802, 6.824, 6.48], [8.391, 2.422, 10.217], [9.294, 2.764, 6.369], [7.597, 4.723, 9.84], [5.089, 1.95, 6.097], [6.455, 7.705, 11.012], [2.957, 4.227, 9.651], [7.906, 3.385, 8.97], [0.566, 3.443, 10.36], [3.947, 0.714, 7.998], [4.183, 10.385, 12.819], [9.305, 6.053, 7.52], [0.006, 0.964, 10.282], [6.349, 5.993, 7.475], [1.747, 5.383, 11.678], [4.604, 2.826, 11.67], [7.565, 9.588, 8.969], [6.233, 4.165, 5.538], [0.443, 7.678, 12.138], [6.339, 5.727, 5.869], [6.504, 0.295, 8.743], [4.958, 0.607, 9.299], [1.298, 9.017, 11.62], [2.498, 0.951, 5.854], [7.126, 8.416, 7.95], [6.422, 2.822, 6.406], [9.533, 4.225, 5.644], [9.794, 5.321, 12.325], [5.643, 7.125, 9.743], [4.879, 2.369, 13.151], [4.513, 9.826, 10.174], [5.906, 7.376, 8.18], [1.699, 2.998, 20.481], [8.977, 2.934, 20.52], [7.743, 6.416, 17.419], [8.803, 7.06, 24.268], [5.355, 8.411, 20.575], [1.8, 8.314, 22.683], [3.446, 1.929, 20.671], [1.803, 0.339, 22.878], [3.552, 9.726, 23.167], [5.302, 8.314, 22.685], [7.351, 5.56, 19.082], [0.055, 5.91, 24.691], [3.552, 3.103, 24.638], [8.802, 5.587, 22.882], [0.052, 8.35, 24.64], [5.301, 3.063, 22.682], [7.048, 3.102, 24.638], [7.052, 8.352, 24.643], [3.554, 0.663, 24.692], [2.241, 3.825, 18.71], [2.248, 9.818, 18.917], [0.175, 1.775, 19.972], [3.553, 4.475, 23.167], [0.052, 9.725, 23.17], [8.183, 1.324, 19.646], [5.877, 2.926, 16.551], [0.053, 3.102, 24.636], [7.051, 0.663, 24.696], [1.803, 3.065, 22.682], [7.07, 9.466, 21.14], [0.074, 4.152, 21.042], [3.553, 5.912, 24.694], [3.74, 7.219, 20.213], [8.802, 8.314, 22.685], [5.304, 0.338, 22.878], [9.472, 0.296, 18.382], [5.268, 9.545, 18.959], [5.301, 5.589, 22.878], [1.474, 6.938, 19.121], [7.052, 9.725, 23.172], [3.338, 1.284, 17.654], [1.804, 7.059, 24.265], [5.108, 3.375, 20.571], [2.456, 10.249, 15.296], [7.047, 2.239, 17.95], [8.801, 0.338, 22.882], [5.315, 4.762, 19.11], [5.303, 1.81, 24.265], [9.132, 6.415, 19.757], [8.802, 1.81, 24.267], [5.302, 7.06, 24.268], [7.051, 5.913, 24.692], [0.04, 9.083, 20.914], [3.948, 0.462, 19.365], [5.543, 1.908, 19.244], [0.053, 0.662, 24.692], [1.804, 1.812, 24.265], [6.754, 7.028, 20.331], [3.651, 5.578, 17.126], [1.931, 8.448, 20.381], [7.051, 4.476, 23.167], [8.32, 3.716, 18.636], [0.053, 4.475, 23.166], [3.601, 9.639, 21.075], [7.103, 4.014, 20.991], [8.641, 9.01, 18.802], [8.615, 8.194, 20.587], [1.805, 5.59, 22.875], [1.714, 0.149, 17.013], [3.548, 8.353, 24.637], [8.802, 3.064, 22.683], [3.147, 5.672, 18.99], [3.743, 3.331, 16.847], [6.491, 5.287, 14.998], [4.936, 1.886, 10.334], [0.319, 3.591, 16.186], [0.267, 1.521, 17.209], [8.062, 0.804, 17.061], [0.335, 5.631, 16.593], [9.325, 3.821, 14.584], [3.42, 4.474, 20.997], [6.383, 8.887, 16.547], [0.182, 9.331, 17.297], [2.684, 1.145, 13.671], [7.259, 0.883, 13.571], [2.246, 7.19, 14.816], [10.024, 7.136, 17.813], [2.226, 2.888, 15.336]]}, "structure_after_r2SCAN": {"cell_angstrom": [10.5, 10.5, 30.0], "elements": "Si O O O O O O O O O Si Si O Si O O O O O Si O O Si Si Si O O Si O O O O O Si Si Si Si O O O Si O Si O O Si O Si O O O O O O O Si Si O O Si O Si Si O O Si O O O O O Si Hf Hf O Hf Hf O O O Hf O Hf O O O O O O O O O O O Hf Hf O O O O O O O O O O O Hf O O O Hf O Hf Hf O Hf O O Hf O Hf Hf O O Hf O O Hf O O Hf Hf O Hf O O O Hf O Hf O O Hf Gd Cs O Gd O O O O O Cs O Gd Cs Cs Gd O", "tags": "0100100000001111101000011001101000111101010101101010101100100110000111101112121222122222222111221122211212211212121112121222111221112121111212211111111111111111", "positions_angstrom": [[1.001, 0.464, 6.301], [0.791, 9.13, 10.025], [0.733, 9.462, 5.675], [10.414, 1.648, 5.96], [2.821, 8.41, 11.575], [9.079, 9.995, 8.639], [3.467, 5.588, 7.514], [7.79, 6.24, 5.313], [2.524, 7.428, 5.688], [0.857, 7.606, 7.626], [3.625, 1.691, 6.765], [9.263, 5.832, 5.896], [7.608, 3.981, 12.468], [4.179, 9.296, 11.693], [9.809, 2.571, 12.38], [5.354, 4.264, 11.256], [7.066, 6.391, 11.729], [1.061, 4.887, 7.863], [1.189, 10.298, 12.48], [0.24, 6.236, 8.256], [2.949, 3.075, 7.252], [9.174, 3.035, 7.993], [0.988, 7.881, 6.024], [6.877, 4.829, 11.28], [1.983, 3.975, 10.911], [4.939, 6.402, 5.365], [7.831, 2.153, 5.935], [9.914, 2.338, 10.773], [0.044, 6.307, 9.868], [4.55, 7.909, 7.446], [2.89, 2.925, 11.735], [6.599, 3.22, 7.993], [0.977, 0.293, 7.907], [2.572, 4.368, 8.126], [9.157, 3.958, 13.009], [0.095, 10.301, 9.175], [0.327, 6.194, 11.472], [7.46, 8.889, 10.479], [10.41, 6.859, 5.304], [5.421, 8.297, 12.102], [3.802, 6.824, 6.48], [8.377, 2.412, 10.209], [9.294, 2.764, 6.369], [7.614, 4.735, 9.824], [5.089, 1.95, 6.097], [6.445, 7.71, 11.014], [2.939, 4.245, 9.652], [7.906, 3.385, 8.97], [0.549, 3.443, 10.363], [3.947, 0.714, 7.998], [4.142, 10.41, 12.797], [9.305, 6.053, 7.52], [0.001, 0.97, 10.267], [6.349, 5.993, 7.475], [1.731, 5.366, 11.702], [4.6, 2.831, 11.651], [7.565, 9.588, 8.969], [6.233, 4.165, 5.538], [0.423, 7.668, 12.125], [6.339, 5.727, 5.869], [6.504, 0.295, 8.743], [4.956, 0.599, 9.3], [1.284, 8.992, 11.592], [2.498, 0.951, 5.854], [7.126, 8.416, 7.95], [6.422, 2.822, 6.406], [9.533, 4.225, 5.644], [9.766, 5.31, 12.319], [5.639, 7.127, 9.739], [4.869, 2.437, 13.151], [4.508, 9.816, 10.17], [5.906, 7.376, 8.18], [1.491, 2.964, 20.375], [8.776, 2.899, 20.43], [7.556, 6.328, 17.285], [8.585, 7.004, 24.141], [5.134, 8.367, 20.465], [1.581, 8.258, 22.557], [3.226, 1.902, 20.545], [1.584, 0.284, 22.752], [3.334, 9.67, 23.041], [5.084, 8.258, 22.559], [7.153, 5.504, 18.955], [-0.163, 5.854, 24.565], [3.334, 3.048, 24.512], [8.584, 5.532, 22.755], [-0.166, 8.294, 24.514], [5.082, 3.008, 22.556], [6.83, 3.046, 24.511], [6.833, 8.297, 24.516], [3.335, 0.607, 24.565], [1.977, 3.812, 18.595], [2.065, 9.756, 18.819], [-0.018, 1.733, 19.868], [3.334, 4.419, 23.041], [-0.166, 9.669, 23.043], [8.003, 1.285, 19.566], [5.787, 2.847, 16.457], [-0.165, 3.046, 24.51], [6.833, 0.607, 24.57], [1.584, 3.009, 22.556], [6.844, 9.406, 21.026], [-0.135, 4.102, 20.929], [3.335, 5.857, 24.568], [3.52, 7.179, 20.125], [8.583, 8.259, 22.559], [5.086, 0.283, 22.751], [9.327, 0.255, 18.328], [5.041, 9.493, 18.847], [5.083, 5.533, 22.752], [1.263, 6.9, 19.05], [6.834, 9.669, 23.045], [3.13, 1.24, 17.578], [1.586, 7.004, 24.139], [4.9, 3.325, 20.455], [2.31, 10.192, 15.238], [6.895, 2.163, 17.9], [8.583, 0.282, 22.756], [5.117, 4.671, 18.988], [5.085, 1.754, 24.139], [8.896, 6.356, 19.662], [8.584, 1.755, 24.141], [5.084, 7.004, 24.141], [6.832, 5.858, 24.565], [-0.177, 9.044, 20.787], [3.746, 0.418, 19.274], [5.344, 1.853, 19.149], [-0.165, 0.607, 24.566], [1.585, 1.756, 24.139], [6.514, 7.008, 20.123], [3.467, 5.58, 17.076], [1.724, 8.41, 20.285], [6.833, 4.42, 23.04], [8.137, 3.667, 18.549], [-0.165, 4.42, 23.04], [3.392, 9.604, 20.965], [6.894, 3.972, 20.875], [8.444, 8.985, 18.713], [8.381, 8.144, 20.469], [1.587, 5.534, 22.749], [1.543, 0.078, 16.944], [3.33, 8.298, 24.511], [8.583, 3.008, 22.557], [2.91, 5.647, 18.919], [3.645, 3.307, 16.815], [6.271, 5.227, 14.87], [4.929, 1.875, 10.328], [0.229, 3.582, 16.203], [0.114, 1.438, 17.144], [7.914, 0.754, 17.002], [0.236, 5.663, 16.464], [9.225, 3.81, 14.575], [3.205, 4.428, 20.87], [6.221, 8.79, 16.472], [-0.002, 9.29, 17.22], [2.583, 1.145, 13.653], [7.184, 1.045, 13.887], [2.161, 7.14, 14.78], [9.837, 7.114, 17.703], [2.12, 2.898, 15.267]]}, "run_times": ["melt and quench of 2 cells with the learned potential PET-MAD, 64 runs (160 atoms): 2,176 to 5,678 s each on 4 vCPUs (AMD EPYC, Intel Xeon).", "r²SCAN relaxation in VASP, 126 runs (160 atoms): 1,190 to 7,216 s each on 16 vCPUs (AMD EPYC, Intel Xeon).", "HSE06 single point in VASP, 4 runs (160 atoms): 1,273 to 1,780 s each on 16 vCPUs (AMD EPYC, Intel Xeon)."]}